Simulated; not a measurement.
{"formula": "ZnRhF6", "space_group": "R-3", "property": "infrared spectrum", "method": {"name": "PBEsol+U (U = 3.5 eV on Rh), from the harmonic vibrations at Γ and the Born charges", "program": "dft", "known_error": "In our tests of r²SCAN on 200 measured infrared and Raman lines of 41 crystals, half of the frequencies were within 1.6% and nine in ten within 7%, soft ones worst, but no intensity was compared with a measurement; none of those tests was in PBEsol+U."}, "notes": ["By symmetry, the optical modes are 3Ag + 3Eg, seen in Raman spectra alone; and 4Au + 4Eu, seen in infrared spectra alone.", "The lines are at their harmonic, transverse frequencies. Stability away from Γ wasn't calculated. Only some are described one by one, mostly the strongest. Intensities are areas, averaged over directions and for a mole of the formula as it's written. A relative one has the largest as 100, and is null where symmetry forbids the line. Brackets give the direction of the field that is absorbed. Only the main shares of the kinetic energy are given. A line with no motion named may still stretch bonds.", "The remaining notes are on the crystal's structure and ground state.", "r²SCAN can choose the wrong magnetic order, or give one to a crystal that really has none."], "caution": "The crystal's structure or ground state is in some doubt; see the notes after the results.", "values": {"infrared_active_lines": 8, "strongest_line_cm-1": 563, "its_intensity_km_per_mol": 1177, "total_intensity_km_per_mol": 2402, "highest_polar_longitudinal_frequency_cm-1": 647, "lines": [{"frequency_cm-1": 127, "symmetry": "Eg", "relative_intensity": null, "raman_active": true, "kinetic_energy": "F 100%"}, {"frequency_cm-1": 162, "symmetry": "Eu (⊥ c)", "relative_intensity": 16, "raman_active": false, "kinetic_energy": "F 57%, Zn 40%"}, {"frequency_cm-1": 169, "symmetry": "Au (∥ c)", "relative_intensity": 13, "raman_active": false, "kinetic_energy": "Zn 61%, F 36%"}, {"frequency_cm-1": 208, "symmetry": "Eu (⊥ c)", "relative_intensity": 4, "raman_active": false, "kinetic_energy": "F 56%, Zn 27%, Rh 17%"}, {"frequency_cm-1": 330, "symmetry": "Au (∥ c)", "relative_intensity": 3, "raman_active": false, "kinetic_energy": "F 76%, Zn 15%", "motion": "stretches Zn–F"}, {"frequency_cm-1": 348, "symmetry": "Eu (⊥ c)", "relative_intensity": 10, "raman_active": false, "kinetic_energy": "F 72%, Rh 18%", "motion": "stretches Zn–F"}, {"frequency_cm-1": 563, "symmetry": "Au (∥ c)", "relative_intensity": 57, "raman_active": false, "kinetic_energy": "F 73%, Rh 27%", "motion": "stretches Rh–F"}, {"frequency_cm-1": 563, "symmetry": "Eu (⊥ c)", "relative_intensity": 100, "raman_active": false, "kinetic_energy": "F 74%, Rh 26%", "motion": "stretches Rh–F"}, {"frequency_cm-1": 605, "symmetry": "Ag", "relative_intensity": null, "raman_active": true, "kinetic_energy": "F 100%", "motion": "stretches Rh–F and Zn–F"}], "all_absorbing_lines_cm-1": [162, 169, 208, 253, 330, 348, 563, 563], "their_relative_intensities": [16, 13, 4, 1, 3, 10, 57, 100]}, "structure": {"cell": {"a": 4.979, "c": 13.661}, "sites": [["Zn", "3a", 0, 0, 0], ["Rh", "3b", 0, 0, 0.5], ["F", "18f", 0.0118, 0.3629, 0.2486]], "relaxed_in": "r²SCAN", "starting_structure": "a calculated one from the Materials Project"}, "ground_state": {"method": "r²SCAN", "program": "dft", "energy_above_hull_meV_per_atom": 0, "magnetic_order": "ferromagnetic", "kind_of_order_is_decided_in_this_method": false}, "notes_on_the_results": {"notes": ["Perturbation theory here doesn't take r²SCAN with spin, so the crystal was relaxed again in PBEsol+U, with a U of 3.5 eV on Rh. These results are for that crystal, and the structure that is given is the one from which it began. The new cell is 1.4% larger, and its gap on the k-mesh is 0.99 eV.", "The Born charges, as means over directions and each element's atoms, are 2.80 for Zn, 3.61 for Rh and −1.07 for F.", "The remaining notes are on the crystal's structure and ground state.", "The magnetic order is undecided, since the lowest states are too close to rank with confidence.", "The gap depends on the order: in r²SCAN and on the same k-points, another state, with opposed spins and no net moment, has a gap that is 0.06 eV wider.", "Without a U, the gap in r²SCAN of a compound with moments on an open d shell can be several times too narrow.", "The ground state leaves out spin–orbit coupling, which is strong on Rh, and can change or remove the moments, and with them the order and any gap."]}, "run_times": {"this_property": ["PBEsol+U single point, 6 runs (8 atoms, spin-polarised): from 2 s (4×4×4 k-mesh, light settings) to 39 s (8×8×8 k-mesh) on 4 vCPUs, summing to 67 s.", "PBEsol+U search for the lowest filling of the orbitals, 2 runs (8 atoms, 3×3×3 k-mesh, spin-polarised, light settings): 2 to 12 s each on 4 vCPUs.", "PBEsol+U relaxation (8 atoms, 6×6×6 k-mesh, spin-polarised, 5 steps): 34 s on 4 vCPUs (Intel Xeon).", "PBEsol+U single point with band energies (8 atoms, 432 k-points, bands at 247 k-points, spin-polarised): 8 s on 16 vCPUs (AMD EPYC).", "PBEsol+U single point with band energies (8 atoms, 432 k-points, bands at 41 k-points, spin-polarised): 8 s on 4 vCPUs (AMD EPYC).", "PBEsol+U DFPT Γ-point phonons, permittivity and Born charges with their ground state (8 atoms, 6×6×6 k-mesh, 6×6×6 k-mesh for the field's response in a reduced basis, spin-polarised): 85 s on 16 vCPUs (AMD EPYC).", "Together these used 33 vCPU-minutes."]}}